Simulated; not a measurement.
{"formula": "Eu2(CN2)F2", "space_group": "P-3m1", "property": "magnetic ordering temperature, exchange couplings and magnons", "method": {"name": "r²SCAN+U (U = 5.4 eV on Eu) linear response, with a classical Monte Carlo", "program": "The DFT code and UppASD 6.0.2", "known_error": "It gave 0.5 to 2.9 times the measured one, and came within a quarter for none."}, "notes": ["These values belong to the calculated collinear order, which may well not be the real one, and another order would have others.", "The spins are turned slightly, with all the electrons free to relax, and the energy is mapped on E = −Σ J e·e over pairs of unit vectors, so a positive J favours parallel spins.", "The model leaves out anisotropy, which can hold a collinear order against a small gain.", "The Curie–Weiss temperature is much rougher than an ordering temperature, and can have the wrong sign where couplings compete.", "A coupling's neighbours are the number of such pairs that an atom of its first site has, on average.", "With the same couplings, quantum spins S would have mean-field and Curie–Weiss temperatures (S + 1)/S times as large as these classical ones.", "The model leaves out the spins' dipolar energy, which matters where they order at a few kelvin.", "With a U the couplings and magnons may still be too strong. Classical spins order too low, which can hide that in the temperature.", "The remaining notes are on the crystal's structure and ground state.", "r²SCAN can make the volume of a compound of divalent Eu 5% too small.", "r²SCAN puts europium's filled 4f states too high, so the real gap may be much wider than r²SCAN's.", "r²SCAN can choose the wrong magnetic order, or give one to a crystal that really has none."], "caution": "Some of these results are doubtful; see the notes after them.", "values": {"curie_temperature_K": null, "mean_field_temperature_K": 5.5, "curie_weiss_temperature_K": 5.5, "model_keeps_the_order": false, "magnon_bandwidth_meV": null, "mean_spins_with_what_they_induce_μB": {"Eu": 7.0}, "chief_couplings": [{"pair": "Eu–Eu", "distance_Å": 4.01, "neighbours": 6, "J_meV": 0.18}, {"pair": "Eu–Eu", "distance_Å": 4.12, "neighbours": 3, "J_meV": 0.0}, {"pair": "Eu–Eu", "distance_Å": 5.41, "neighbours": 3, "J_meV": 0.03}, {"pair": "Eu–Eu", "distance_Å": 6.73, "neighbours": 3, "J_meV": 0.08}]}, "structure": {"cell": {"a": 4.012, "c": 8.296}, "sites": [["Eu", "2d", "1/3", "2/3", 0.2945], ["C", "1a", 0, 0, 0], ["N", "2c", 0, 0, 0.1486], ["F", "2d", "1/3", "2/3", 0.5948]], "relaxed_in": "r²SCAN", "starting_structure": "a calculated one, made by putting other elements into a structure from the Materials Project or the Crystallography Open Database and relaxing it with the learned potential PET-OMat"}, "ground_state": {"method": "r²SCAN", "program": "dft", "energy_above_hull_meV_per_atom": 13, "magnetic_order": "ferromagnetic", "kind_of_order_is_decided_in_this_method": false}, "notes_on_the_results": {"notes": ["Europium's couplings are weak, so they can be sensitive to the PAW data, to the U, and to the orbitals on which that acts, which here are orthogonalised pseudo-atomic ones.", "In this calculation it is an insulator.", "All of one atom's couplings add up to: Eu +1.42 meV. The model fades them out between 7 and 14 Å, and each sum is of the faded ones, though the chief couplings are given whole.", "Cooled in UppASD, the model ends in another collinear order, 0.01 meV per spin below this order. That gain is 0.9% of the cooled state's energy. In that state the Eu–Eu pairs at 4.12 Å that are parallel in this order have a mean cosine of −1.00, and the Eu–Eu pairs at 5.75 Å that are parallel in this order have a mean cosine of −1.00.", "In a classical Monte Carlo (UppASD) the cooled state orders at 3.8 K, against 5.5 K in mean field. Since that state isn't the collinear order that was calculated, only the mean-field figure, which is nearly the same for both, is given as a value. In one direction its order has next to no stiffness, since its layers or chains are hardly coupled or since couplings cancel, and a lone layer or chain of such spins never quite orders. So the Monte Carlo's figure is only an estimate: the temperature at which the order spreads across the finite sample that was simulated, or across one of its layers. Whether and where the real crystal orders would depend on its anisotropy and on quantum fluctuations, which are left out.", "The response is on a k-mesh of 196 points, with a smearing of 0.05 eV.", "The remaining notes are on the crystal's structure and ground state.", "The magnetic order is undecided, since the lowest states are too close to rank with confidence."]}, "run_times": {"this_property": ["r²SCAN+U single point (7 atoms, 196 k-points, spin-polarised, light settings): 10 s on 4 vCPUs (Intel Xeon).", "r²SCAN+U single point with exchange couplings (7 atoms, 196 k-points, spin-polarised): 4.5 min on 4 vCPUs (Intel Xeon).", "UppASD, classical Heisenberg Monte Carlo temperature scan with the model's ground state (2 spins and 206 couplings per cell, supercells of some thousands of spins): 5.6 min on 2 vCPUs (Intel Xeon).", "Together these used 30 vCPU-minutes."]}}